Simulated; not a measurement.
{"formula": "YHfPd4Al2", "space_group": "P-6m2", "property": "Bader charges", "method": {"name": "r²SCAN, with Bader's analysis of the density", "program": "our DFT code", "known_error": "In our tests on over 100 crystals, our DFT code's and VASP's mean charges of an element differed by 0.01 e in the median, and by about 0.3 e at most, in perchlorates, where our DFT code's match a calculation with all the electrons."}, "notes": ["A Bader charge is not an oxidation state: in a salt it's usually smaller, and in an alloy it also counts how the atoms share the space.", "Our own script averages the atoms' charges, and gives any maximum of the density on a bond between two like atoms of a non-metal or metalloid to those atoms.", "Electrons between the atoms, as in an electride, count as an atom's unless the density has a maximum there.", "The values leave out spin–orbit coupling."], "values": {"mean_charges_e": {"Y": 1.78, "Hf": 1.81, "Pd": -1.67, "Al": 1.55}, "mean_basin_volumes_Å3": {"Y": 15.0, "Hf": 14.1, "Pd": 23.7, "Al": 9.2}}, "structure": {"cell": {"a": 4.301, "c": 8.879}, "sites": [["Y", "1a", 0, 0, 0], ["Hf", "1d", "1/3", "2/3", 0.5], ["Pd", "2g", 0, 0, 0.344], ["Pd", "2h", "1/3", "2/3", 0.1798], ["Al", "2i", "2/3", "1/3", 0.2626]], "relaxed_in": "r²SCAN", "starting_structure": "a calculated one from the Open Quantum Materials Database"}, "ground_state": {"method": "r²SCAN", "program": "our DFT code", "energy_above_hull_meV_per_atom": 11, "magnetic_order": "none"}, "run_times": {"this_property": ["Our DFT code, r²SCAN single point with Bader charges (8 atoms, 864 k-points): 36 s on 4 vCPUs (AMD EPYC)."]}}